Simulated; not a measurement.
{"formula": "Cs2CePmSe4", "space_group": "P2/m", "property": "band gap", "method": {"name": "HSE06, without phonons or spin–orbit coupling", "program": "our DFT code", "known_error": "We have no test on such magnets, and in our tests on 44 magnetic insulators of 3d metals HSE06 missed the measured gap by 0.7 eV on average."}, "notes": ["Whether the gap is direct is judged in the zone of the magnetic cell, which is twice as large as the crystal's primitive cell and folds its bands.", "Real 4f levels can lie within the gap, and absorb light below it.", "The remaining notes are on the crystal's structure and ground state.", "Pm is calculated as trivalent, with its 4f electrons held in the core, so their moment and levels are left out. Its PAW file is pslibrary's, regenerated with an added f projector that was set by agreement with VASP.", "r²SCAN leaves the 4f electron of trivalent Ce at the Fermi level, which can make an insulator a metal. A partly filled 4f shell has several states in r²SCAN, and a calculation can end in one that is up to 0.1 eV per atom above the lowest.", "r²SCAN+rVV10 can choose the wrong magnetic order, or give one to a crystal that really has none."], "caution": "The crystal's structure or ground state is in some doubt; see the notes after the results.", "structure": {"cell": {"a": 7.557, "b": 4.363, "c": 8.698, "beta": 106.82}, "sites": [["Cs", "1a", 0, 0, 0], ["Cs", "1e", 0.5, 0.5, 0], ["Ce", "1f", 0, 0.5, 0.5], ["Pm", "1g", 0.5, 0, 0.5], ["Se", "2m", 0.2337, 0, 0.6916], ["Se", "2n", 0.2726, 0.5, 0.309]], "relaxed_in": "r²SCAN+rVV10", "starting_structure": "a calculated one from the Alexandria database"}, "values": {"band_gap_eV": 2.73, "gap_type": "direct", "least_direct_gap_eV": 2.73}, "ground_state": {"method": "r²SCAN+rVV10", "program": "our DFT code", "energy_above_hull_meV_per_atom": 0, "band_gap_eV": 0.81, "magnetic_order_without_the_4f_moments_of_Pm": "antiferromagnetic", "kind_of_order_is_decided_in_this_method": false}, "notes_on_the_results": {"notes": ["The remaining notes are on the crystal's structure and ground state.", "The magnetic order is undecided, since the lowest states are too close to rank with confidence.", "The gap depends on the order: in r²SCAN+rVV10 and on the same k-points, another state, with a net moment of 1.0 μB per formula unit, has a gap that is 0.05 eV narrower."]}, "run_times": {"this_property": ["Our DFT code, HSE06 single point with band energies (16 atoms, 16 k-points, bands at 4 k-points, spin-polarised): 8.9 min on 16 vCPUs (AMD EPYC)."]}}